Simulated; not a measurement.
{"series": "on several surfaces: first AlMe₂Cl monomer binds at X–H and loses Me as CH₄; and in this step an H atom takes the grafted group's Me, as CH₄", "what_changes": "the surface", "about": "These values are gathered from the members' own records, and the series may have further members that aren't given here. A pair of members is compared in the methods that have both. The methods disagree on it if two put it in opposite orders, each by more than any stated margin, and it's otherwise too close to tell if one is within that margin. Signs are counted likewise. A percentage is null where the mean size is within the margin. Agreement between methods doesn't show that they're right.", "quantities": [{"quantity": "the barrier from the lowest earlier minimum on the surface to the saddle, in eV", "methods_and_checks": ["Plane-wave PAW DFT on slabs in VASP 6.6.1, with no zero-point terms. A learned potential proposed the structures, r²SCAN+rVV10 converged them, and any other method is a single point on those. This sort of step hasn't been checked against measurements. Where 17 of our saddles' energies from the gas were set against experiments, mostly for small molecules on silicon and metals, r²SCAN+rVV10 was off by 0.38 eV on average (70% of their mean size), and too low in 16. On the same structures the error was 0.30 eV (55%) in rev-vdW-DF2, 0.28 eV (51%) in RPBE. These checks, and any counts of repeated searches, are from calculations in our DFT code, another code. On our DFT code's structures for 81 cases, VASP's barriers and energies differed from that code's by a mean 0.016 eV in r²SCAN+rVV10 (1.4% of their mean size), by 0.009 eV or less in HSE06-D3(BJ) and RPBE (under 1%), and by 0.031 eV in rev-vdW-DF2 (3%). In the 38 quickest of 64 cases that were repeated whole, r²SCAN+rVV10's values differed by a median 0.013 eV (1%). But three of those searches ended with another path or site, and had values up to fourfold, or 1.5 eV, apart. RPBE has no dispersion term, so can put a state that dispersion binds, as it does a large adsorbed molecule, far too high. The methods' agreement is therefore also counted without it."], "members": [{"member": "AlN(10-10), with one NH₂ on each top Al and one H on each top N", "r²SCAN+rVV10": 0.78, "HSE06-D3(BJ)": 0.8, "rev-vdW-DF2": 0.64, "RPBE": 0.47}, {"member": "α-cristobalite SiO₂(101) with 4.9 single silanols per nm²", "r²SCAN+rVV10": 0.87, "HSE06-D3(BJ)": 0.97, "rev-vdW-DF2": 0.71, "RPBE": 0.8}], "agreement": {"margin": 0.03, "all methods but RPBE": {"on_each_member's_sign": {"agree": 2, "disagree": 0}, "on_each_pair's_order": {"agree": 1, "disagree": 0}}, "all methods": {"on_each_member's_sign": {"agree": 2, "disagree": 0}, "on_each_pair's_order": {"agree": 1, "disagree": 0}}, "HSE06-D3(BJ) against r²SCAN+rVV10": {"on_each_member's_sign": {"agree": 2, "disagree": 0}, "on_each_pair's_order": {"agree": 1, "disagree": 0}, "mean_difference": 0.06, "mean_absolute_difference_as_percent_of_the_mean_size": 7.3, "mean_absolute_difference_in_changes_between_members_as_percent_of_their_mean_size": 88.9}, "rev-vdW-DF2 against r²SCAN+rVV10": {"on_each_member's_sign": {"agree": 2, "disagree": 0}, "on_each_pair's_order": {"agree": 1, "disagree": 0}, "mean_difference": -0.15, "mean_absolute_difference_as_percent_of_the_mean_size": 18.2, "mean_absolute_difference_in_changes_between_members_as_percent_of_their_mean_size": 22.2}, "RPBE against r²SCAN+rVV10": {"on_each_member's_sign": {"agree": 2, "disagree": 0}, "on_each_pair's_order": {"agree": 1, "disagree": 0}, "mean_difference": -0.19, "mean_absolute_difference_as_percent_of_the_mean_size": 23.0, "mean_absolute_difference_in_changes_between_members_as_percent_of_their_mean_size": 266.7}}}, {"quantity": "the largest rise on the whole way from the reactants to the products, any desorption included, in eV", "methods_and_checks": ["Plane-wave PAW DFT on slabs in VASP 6.6.1, with no zero-point terms. A learned potential proposed the structures, r²SCAN+rVV10 converged them, and any other method is a single point on those. This sort of step hasn't been checked against measurements. Where 17 of our saddles' energies from the gas were set against experiments, mostly for small molecules on silicon and metals, r²SCAN+rVV10 was off by 0.38 eV on average (70% of their mean size), and too low in 16. On the same structures the error was 0.30 eV (55%) in rev-vdW-DF2, 0.28 eV (51%) in RPBE. These checks, and any counts of repeated searches, are from calculations in our DFT code, another code. On our DFT code's structures for 81 cases, VASP's barriers and energies differed from that code's by a mean 0.016 eV in r²SCAN+rVV10 (1.4% of their mean size), by 0.009 eV or less in HSE06-D3(BJ) and RPBE (under 1%), and by 0.031 eV in rev-vdW-DF2 (3%). In the 38 quickest of 64 cases that were repeated whole, r²SCAN+rVV10's values differed by a median 0.013 eV (1%). But three of those searches ended with another path or site, and had values up to fourfold, or 1.5 eV, apart. RPBE has no dispersion term, so can put a state that dispersion binds, as it does a large adsorbed molecule, far too high. The methods' agreement is therefore also counted without it."], "members": [{"member": "AlN(10-10), with one NH₂ on each top Al and one H on each top N", "r²SCAN+rVV10": 0.78, "HSE06-D3(BJ)": 0.8, "rev-vdW-DF2": 0.64, "RPBE": 0.62}, {"member": "α-cristobalite SiO₂(101) with 4.9 single silanols per nm²", "r²SCAN+rVV10": 0.87, "HSE06-D3(BJ)": 0.97, "rev-vdW-DF2": 0.71, "RPBE": 0.87}], "agreement": {"margin": 0.03, "all methods but RPBE": {"on_each_member's_sign": {"agree": 2, "disagree": 0}, "on_each_pair's_order": {"agree": 1, "disagree": 0}}, "all methods": {"on_each_member's_sign": {"agree": 2, "disagree": 0}, "on_each_pair's_order": {"agree": 1, "disagree": 0}}, "HSE06-D3(BJ) against r²SCAN+rVV10": {"on_each_member's_sign": {"agree": 2, "disagree": 0}, "on_each_pair's_order": {"agree": 1, "disagree": 0}, "mean_difference": 0.06, "mean_absolute_difference_as_percent_of_the_mean_size": 7.3, "mean_absolute_difference_in_changes_between_members_as_percent_of_their_mean_size": 88.9}, "rev-vdW-DF2 against r²SCAN+rVV10": {"on_each_member's_sign": {"agree": 2, "disagree": 0}, "on_each_pair's_order": {"agree": 1, "disagree": 0}, "mean_difference": -0.15, "mean_absolute_difference_as_percent_of_the_mean_size": 18.2, "mean_absolute_difference_in_changes_between_members_as_percent_of_their_mean_size": 22.2}, "RPBE against r²SCAN+rVV10": {"on_each_member's_sign": {"agree": 2, "disagree": 0}, "on_each_pair's_order": {"agree": 1, "disagree": 0}, "mean_difference": -0.08, "mean_absolute_difference_as_percent_of_the_mean_size": 9.7, "mean_absolute_difference_in_changes_between_members_as_percent_of_their_mean_size": 177.8}}}, {"quantity": "the saddle's energy from the gas, in eV", "methods_and_checks": ["Plane-wave PAW DFT on slabs in VASP 6.6.1, with no zero-point terms. A learned potential proposed the structures, r²SCAN+rVV10 converged them, and any other method is a single point on those. This sort of step hasn't been checked against measurements. Where 17 of our saddles' energies from the gas were set against experiments, mostly for small molecules on silicon and metals, r²SCAN+rVV10 was off by 0.38 eV on average (70% of their mean size), and too low in 16. On the same structures the error was 0.30 eV (55%) in rev-vdW-DF2, 0.28 eV (51%) in RPBE. These checks, and any counts of repeated searches, are from calculations in our DFT code, another code. On our DFT code's structures for 81 cases, VASP's barriers and energies differed from that code's by a mean 0.016 eV in r²SCAN+rVV10 (1.4% of their mean size), by 0.009 eV or less in HSE06-D3(BJ) and RPBE (under 1%), and by 0.031 eV in rev-vdW-DF2 (3%). In the 38 quickest of 64 cases that were repeated whole, r²SCAN+rVV10's values differed by a median 0.013 eV (1%). But three of those searches ended with another path or site, and had values up to fourfold, or 1.5 eV, apart. RPBE has no dispersion term, so can put a state that dispersion binds, as it does a large adsorbed molecule, far too high. The methods' agreement is therefore also counted without it."], "members": [{"member": "AlN(10-10), with one NH₂ on each top Al and one H on each top N", "r²SCAN+rVV10": 0.65, "HSE06-D3(BJ)": 0.79, "rev-vdW-DF2": 0.51, "RPBE": 0.62}, {"member": "α-cristobalite SiO₂(101) with 4.9 single silanols per nm²", "r²SCAN+rVV10": 0.79, "HSE06-D3(BJ)": 0.94, "rev-vdW-DF2": 0.64, "RPBE": 0.87}], "agreement": {"margin": 0.03, "all methods but RPBE": {"on_each_member's_sign": {"agree": 2, "disagree": 0}, "on_each_pair's_order": {"agree": 1, "disagree": 0}}, "all methods": {"on_each_member's_sign": {"agree": 2, "disagree": 0}, "on_each_pair's_order": {"agree": 1, "disagree": 0}}, "HSE06-D3(BJ) against r²SCAN+rVV10": {"on_each_member's_sign": {"agree": 2, "disagree": 0}, "on_each_pair's_order": {"agree": 1, "disagree": 0}, "mean_difference": 0.145, "mean_absolute_difference_as_percent_of_the_mean_size": 20.1, "mean_absolute_difference_in_changes_between_members_as_percent_of_their_mean_size": 7.1}, "rev-vdW-DF2 against r²SCAN+rVV10": {"on_each_member's_sign": {"agree": 2, "disagree": 0}, "on_each_pair's_order": {"agree": 1, "disagree": 0}, "mean_difference": -0.145, "mean_absolute_difference_as_percent_of_the_mean_size": 20.1, "mean_absolute_difference_in_changes_between_members_as_percent_of_their_mean_size": 7.1}, "RPBE against r²SCAN+rVV10": {"on_each_member's_sign": {"agree": 2, "disagree": 0}, "on_each_pair's_order": {"agree": 1, "disagree": 0}, "mean_difference": 0.025, "mean_absolute_difference_as_percent_of_the_mean_size": 7.6, "mean_absolute_difference_in_changes_between_members_as_percent_of_their_mean_size": 78.6}}}, {"quantity": "the adsorption energy, in eV", "methods_and_checks": ["Plane-wave PAW DFT on slabs in VASP 6.6.1, with no zero-point terms. A learned potential proposed the structures, r²SCAN+rVV10 converged them, and any other method is a single point on those. This sort of step hasn't been checked against measurements. Where 17 of our saddles' energies from the gas were set against experiments, mostly for small molecules on silicon and metals, r²SCAN+rVV10 was off by 0.38 eV on average (70% of their mean size), and too low in 16. On the same structures the error was 0.30 eV (55%) in rev-vdW-DF2, 0.28 eV (51%) in RPBE. These checks, and any counts of repeated searches, are from calculations in our DFT code, another code. On our DFT code's structures for 81 cases, VASP's barriers and energies differed from that code's by a mean 0.016 eV in r²SCAN+rVV10 (1.4% of their mean size), by 0.009 eV or less in HSE06-D3(BJ) and RPBE (under 1%), and by 0.031 eV in rev-vdW-DF2 (3%). In the 38 quickest of 64 cases that were repeated whole, r²SCAN+rVV10's values differed by a median 0.013 eV (1%). But three of those searches ended with another path or site, and had values up to fourfold, or 1.5 eV, apart. RPBE has no dispersion term, so can put a state that dispersion binds, as it does a large adsorbed molecule, far too high. The methods' agreement is therefore also counted without it."], "members": [{"member": "AlN(10-10), with one NH₂ on each top Al and one H on each top N", "r²SCAN+rVV10": -0.13, "HSE06-D3(BJ)": -0.01, "rev-vdW-DF2": -0.12, "RPBE": 0.15}, {"member": "α-cristobalite SiO₂(101) with 4.9 single silanols per nm²", "r²SCAN+rVV10": -0.07, "HSE06-D3(BJ)": -0.03, "rev-vdW-DF2": -0.07, "RPBE": 0.07}], "agreement": {"margin": 0.03, "all methods but RPBE": {"on_each_member's_sign": {"agree": 0, "disagree": 0, "too_close_to_tell": 2}, "on_each_pair's_order": {"agree": 0, "disagree": 0, "too_close_to_tell": 1}}, "all methods": {"on_each_member's_sign": {"agree": 0, "disagree": 2}, "on_each_pair's_order": {"agree": 0, "disagree": 1}}, "HSE06-D3(BJ) against r²SCAN+rVV10": {"on_each_member's_sign": {"agree": 0, "disagree": 0, "too_close_to_tell": 2}, "on_each_pair's_order": {"agree": 0, "disagree": 0, "too_close_to_tell": 1}, "mean_difference": 0.08, "mean_absolute_difference_as_percent_of_the_mean_size": 80.0, "mean_absolute_difference_in_changes_between_members_as_percent_of_their_mean_size": 133.3}, "rev-vdW-DF2 against r²SCAN+rVV10": {"on_each_member's_sign": {"agree": 2, "disagree": 0}, "on_each_pair's_order": {"agree": 1, "disagree": 0}, "mean_difference": 0.005, "mean_absolute_difference_as_percent_of_the_mean_size": 5.0, "mean_absolute_difference_in_changes_between_members_as_percent_of_their_mean_size": 16.7}, "RPBE against r²SCAN+rVV10": {"on_each_member's_sign": {"agree": 0, "disagree": 2}, "on_each_pair's_order": {"agree": 0, "disagree": 1}, "mean_difference": 0.21, "mean_absolute_difference_as_percent_of_the_mean_size": 210.0, "mean_absolute_difference_in_changes_between_members_as_percent_of_their_mean_size": 233.3}}}, {"quantity": "the reaction energy, in eV", "methods_and_checks": ["Plane-wave PAW DFT on slabs in VASP 6.6.1, with no zero-point terms. A learned potential proposed the structures, r²SCAN+rVV10 converged them, and any other method is a single point on those. This sort of step hasn't been checked against measurements. Where 17 of our saddles' energies from the gas were set against experiments, mostly for small molecules on silicon and metals, r²SCAN+rVV10 was off by 0.38 eV on average (70% of their mean size), and too low in 16. On the same structures the error was 0.30 eV (55%) in rev-vdW-DF2, 0.28 eV (51%) in RPBE. These checks, and any counts of repeated searches, are from calculations in our DFT code, another code. On our DFT code's structures for 81 cases, VASP's barriers and energies differed from that code's by a mean 0.016 eV in r²SCAN+rVV10 (1.4% of their mean size), by 0.009 eV or less in HSE06-D3(BJ) and RPBE (under 1%), and by 0.031 eV in rev-vdW-DF2 (3%). In the 38 quickest of 64 cases that were repeated whole, r²SCAN+rVV10's values differed by a median 0.013 eV (1%). But three of those searches ended with another path or site, and had values up to fourfold, or 1.5 eV, apart. RPBE has no dispersion term, so can put a state that dispersion binds, as it does a large adsorbed molecule, far too high. The methods' agreement is therefore also counted without it."], "members": [{"member": "AlN(10-10), with one NH₂ on each top Al and one H on each top N", "r²SCAN+rVV10": -1.27, "HSE06-D3(BJ)": -1.17, "rev-vdW-DF2": -1.41, "RPBE": -1.73}, {"member": "α-cristobalite SiO₂(101) with 4.9 single silanols per nm²", "r²SCAN+rVV10": -0.91, "HSE06-D3(BJ)": -0.84, "rev-vdW-DF2": -1.06, "RPBE": -1.16}], "agreement": {"margin": 0.03, "all methods but RPBE": {"on_each_member's_sign": {"agree": 2, "disagree": 0}, "on_each_pair's_order": {"agree": 1, "disagree": 0}}, "all methods": {"on_each_member's_sign": {"agree": 2, "disagree": 0}, "on_each_pair's_order": {"agree": 1, "disagree": 0}}, "HSE06-D3(BJ) against r²SCAN+rVV10": {"on_each_member's_sign": {"agree": 2, "disagree": 0}, "on_each_pair's_order": {"agree": 1, "disagree": 0}, "mean_difference": 0.085, "mean_absolute_difference_as_percent_of_the_mean_size": 7.8, "mean_absolute_difference_in_changes_between_members_as_percent_of_their_mean_size": 8.3}, "rev-vdW-DF2 against r²SCAN+rVV10": {"on_each_member's_sign": {"agree": 2, "disagree": 0}, "on_each_pair's_order": {"agree": 1, "disagree": 0}, "mean_difference": -0.145, "mean_absolute_difference_as_percent_of_the_mean_size": 13.3, "mean_absolute_difference_in_changes_between_members_as_percent_of_their_mean_size": 2.8}, "RPBE against r²SCAN+rVV10": {"on_each_member's_sign": {"agree": 2, "disagree": 0}, "on_each_pair's_order": {"agree": 1, "disagree": 0}, "mean_difference": -0.355, "mean_absolute_difference_as_percent_of_the_mean_size": 32.6, "mean_absolute_difference_in_changes_between_members_as_percent_of_their_mean_size": 58.3}}}]}